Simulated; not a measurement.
{"formula": "CaU2Si2O10(OH)2·5H2O", "space_group": "P2_1", "property": "spin–orbit splittings at the band edges", "method": {"name": "r²SCAN with spin–orbit coupling", "program": "dft", "known_error": "In our tests on 11 semiconductors with no atom heavier than tellurium, r²SCAN's split-off energies were typically 5% under the measured ones (in Carrier and Wei, arXiv:cond-mat/0403409), while its gaps are usually too narrow, and its spin splittings have had only one test against measurement (Sakano et al., arXiv:1205.3005)."}, "notes": ["The bands, and so the gap, were made self-consistent with spin–orbit coupling, with no atom moved.", "Coordinates of k are in the reciprocal axes of the conventional cell.", "The remaining notes are on the crystal's structure and ground state.", "Where empty 5f levels set the gap, that in r²SCAN can be far narrower than a hybrid functional's, and we haven't tested it against measurement.", "With spin–orbit coupling a gap in r²SCAN is usually too narrow, so it needn't be nearer the real one than the gap without."], "caution": "The crystal's structure or ground state is in some doubt; see the notes after the results.", "values": {"r²SCAN_gap_without_the_coupling_eV": 2.37, "r²SCAN_gap_with_the_coupling_eV": 2.06, "valence_top_at": "zone-boundary point k = (0.5, 0, 0)", "conduction_bottom_at": "zone-boundary point k = (0.5, 0, 0)", "valence_spin_splitting_meV": 0, "valence_spin_splitting_coefficient_α_eV_Å": "under 0.05", "conduction_spin_splitting_meV": 1, "conduction_spin_splitting_coefficient_α_eV_Å": "under 0.05"}, "structure": {"cell": {"a": 6.676, "b": 7.012, "c": 15.833, "beta": 97.88}, "sites": [["Ca", "2a", 0.2319, 0.0024, 0.2322], ["U", "2a", 0.3637, 0.1107, 0.9937], ["U", "2a", 0.3655, 0.0444, 0.4952], ["H", "2a", 0.03, 0.674, 0.3404], ["H", "2a", 0.0322, 0.4772, 0.6279], ["H", "2a", 0.0761, 0.6656, 0.1218], ["H", "2a", 0.1485, 0.6739, 0.8231], ["H", "2a", 0.1843, 0.4194, 0.7095], ["H", "2a", 0.1765, 0.8889, 0.71], ["H", "2a", 0.2147, 0.5722, 0.1972], ["H", "2a", 0.2647, 0.4039, 0.3061], ["H", "2a", 0.2837, 0.9401, 0.7999], ["H", "2a", 0.4198, 0.2628, 0.7932], ["H", "2a", 0.4332, 0.2432, 0.6959], ["H", "2a", 0.4583, 0.3511, 0.2652], ["Si", "2a", 0.1578, 0.5459, 0.4674], ["Si", "2a", 0.1582, 0.6098, 0.9628], ["O", "2a", 0.026, 0.0374, 0.477], ["O", "2a", 0.0276, 0.1134, 0.9826], ["O", "2a", 0.0407, 0.4279, 0.6869], ["O", "2a", 0.0672, 0.6035, 0.8603], ["O", "2a", 0.0769, 0.5502, 0.3639], ["O", "2a", 0.1516, 0.6928, 0.1782], ["O", "2a", 0.2642, 0.8363, 0.7583], ["O", "2a", 0.3105, 0.3464, 0.256], ["O", "2a", 0.3124, 0.3662, 0.482], ["O", "2a", 0.3147, 0.4351, 0.9901], ["O", "2a", 0.3146, 0.7197, 0.4956], ["O", "2a", 0.3147, 0.7879, 0.9805], ["O", "2a", 0.357, 0.026, 0.3799], ["O", "2a", 0.357, 0.1209, 0.8777], ["O", "2a", 0.375, 0.0936, 0.1091], ["O", "2a", 0.3807, 0.0656, 0.6103], ["O", "2a", 0.4424, 0.3356, 0.7426]], "relaxed_in": "r²SCAN", "starting_structure": "a calculated one from the Materials Project"}, "ground_state": {"method": "r²SCAN", "program": "dft", "energy_above_hull_meV_per_atom": 0, "magnetic_order": "none"}, "notes_on_the_results": {"notes": ["Without the coupling, the valence edge at the zone-boundary point k = (0.5, 0, 0) has three levels within 161 meV. With it, the second pair of levels there lies 118 meV lower than the first, and the third 397 meV lower. The closest fit to one threefold level has a split-off energy of 319 meV. That doesn't count as a value, since without the coupling another level lies only 153 meV beyond them, and may be among those pairs.", "Without the coupling, the conduction edge isn't a threefold level that lies clear of the other bands, so it gets no split-off energy.", "Spins at the valence edge: the band's two branches lie within 1 meV of each other. Near the zone-boundary point k = (0.5, 0, 0) they have no splitting that is linear in k, or one with a coefficient under 0.05 eV Å. The fit gives about 0.030, which is too small to be resolved here.", "Spins at the conduction edge: the band's two branches lie 1.4 meV apart. The edge lies 0.088 Å⁻¹ from the zone-boundary point k = (0.5, 0, −0.5), where time reversal makes them meet, and under 1 meV lower than the band there. Near that point they have no splitting that is linear in k, or one with a coefficient under 0.05 eV Å. The fit gives about 0.009, which is too small to be resolved here.", "The remaining notes are on the crystal's structure and ground state.", "The ground state's band edges weren't searched for again with spin–orbit coupling, so its gap with that may be too wide."]}, "run_times": {"this_property": ["r²SCAN+SOC single point with band energies (68 atoms, 18 k-points, with a search for the band edges over many further k-points): 5.2 min on 16 vCPUs (AMD EPYC)."]}}